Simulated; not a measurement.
{"formula": "La4PtAsTe2", "space_group": "P2/m", "property": "plasma frequency and Fermi velocity", "method": {"name": "r²SCAN+rVV10", "program": "The DFT code and BoltzTraP2 26.3.1", "known_error": "In our tests on 28 metals, its plasma frequencies missed the measured ones by 13% in the median and were mostly too high, most of all in the magnets Fe and FeSn, at 1.7 and 2.6 times the measured."}, "notes": ["BoltzTraP2 interpolated the bands from 1688 irreducible k-points. The sums over the Fermi surface are at 300 K, without spin–orbit coupling. The plasma frequency is Drude's, unscreened. All electrons are taken to have one mean free path λ, which isn't calculated. Correlations that make electrons heavier are left out."], "structure": {"cell": {"a": 7.757, "b": 4.333, "c": 7.89, "beta": 109.3}, "sites": [["La", "2m", 0.2616, 0, 0.7719], ["La", "2n", 0.2277, 0.5, 0.2134], ["Pt", "1a", 0, 0, 0], ["As", "1e", 0.5, 0.5, 0], ["Te", "1f", 0, 0.5, 0.5], ["Te", "1g", 0.5, 0, 0.5]], "relaxed_in": "r²SCAN+rVV10", "starting_structure": "a calculated one from the Alexandria database"}, "values": {"plasma_frequency_eV": 2.24, "rms_fermi_velocity_1e5_m_per_s": 2.86, "resistivity_times_mean_free_path_1e-16_ohm_m2": 29.5, "lowest_plasma_frequency_eV": 1.73, "highest_plasma_frequency_eV": 2.69, "resistivity_times_mean_free_path_along_best_axis_1e-16_ohm_m2": 20.5, "resistivity_times_mean_free_path_along_worst_axis_1e-16_ohm_m2": 45.2}, "ground_state": {"method": "r²SCAN+rVV10", "program": "dft", "energy_above_hull_meV_per_atom": 54, "magnetic_order": "none"}, "notes_on_the_results": {"notes": ["The plasma frequency is 2.69 eV along b, 2.18 at 4° from [101] and 1.73 at 5° from [10−1], with a root mean square of 2.24. On their own k-mesh, these sums have 0.73 states per eV and atom at the Fermi level.", "The resistivity times λ is 20.5 × 10⁻¹⁶ Ω m² along b, 32.6 at 4° from [101] and 45.2 at 5° from [10−1], with a harmonic mean of 29.5."]}, "run_times": {"this_property": ["r²SCAN+rVV10 single point with band energies, 7 runs (8 atoms, 180 k-points): from 14 s (bands at 91 k-points) to 53 s (bands at 1,688 k-points) on 16 vCPUs (AMD EPYC), summing to 3.2 min.", "BoltzTraP2, band interpolation and Boltzmann transport, 4 runs (8 atoms, 3 bands): from 2 s (91 irreducible k-points) to 13 s (1,688 irreducible k-points) on 4 vCPUs (AMD EPYC), summing to 22 s.", "Together these used 53 vCPU-minutes."]}}